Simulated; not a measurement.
{"series": "H at one In vacancy (at In38, a vacancy of In) in a stack of amorphous Al₂O₃ on bixbyite In₂O₃(001), by the number of passivating atoms", "what_changes": "the number of passivating atoms", "about": "These values are gathered from the members' own records, and the series may have further members that aren't given here. A pair of members is compared in the methods that have both. The methods disagree on it if two put it in opposite orders, each by more than any stated margin, and it's otherwise too close to tell if one is within that margin. Signs are counted likewise. A percentage is null where the mean size is within the margin. Agreement between methods doesn't show that they're right.", "quantities": [{"quantity": "the binding energy against the free atoms or radicals, in eV, with the Fermi level at mid-gap in bixbyite In₂O₃", "methods_and_checks": ["Plane-wave PAW DFT, with waves that fade out about a cutoff of 510 eV and end at 561, the one k-point (¼, ¼, ¼) and 0.01 eV of Gaussian smearing. The meta-GGA r²SCAN and the screened hybrid HSE06 each relaxed all the atoms, at a fixed lattice. The learned potential PET-MAD proposed the forms. Each defect is in its lowest held charge, and a group such as OH is whole unless a note says otherwise. A layer's band edges are calculated apart, in the same functional on a k-mesh, and lined up by the potential at its inner atoms. They are the bulk material's, and lack a thin layer's confinement, though a monolayer's are those of the lone sheet. A crystal's have r²SCAN's shift from spin–orbit coupling, which nothing else has, and a glass's lie in the tails of its bands. Against 10 measured activation energies of H₂'s reaction with dangling bonds and of the H's loss, with zero-point terms, HSE06 was 0.35 eV off on average (16% of their size). That missed our marks, but beat predicting no change between like cases. The others' mean misses were: HISS 0.36 eV (17%), r²SCAN 0.39 eV (18%). At the Si and Ge of a channel, its barriers counted from H₂ in the gas were on average 0.33 eV too low (21%), and its energies to free an H atom 0.48 eV too high (18%). Some of the measured barriers count from H₂ dissolved in the oxide, which could move that first error by 0.1 eV (6%) either way. Those are all in Si, SiGe, SiC or SiO₂, and no other material's, passivant's or step's energy was checked. r²SCAN's anharmonic X–H stretches were on average 2.6% from 12 measured ones, some of them on free surfaces. That failed our check, as it did no better between like cases than predicting no change. Against 10 measured levels of dangling bonds at Si and SiC under SiO₂, HSE06 was 0.58 eV off on average (28% of the gap). That failed our check, as it did no better between like cases than predicting no change. On Si its +1/0 levels were on average 0.31 eV too low (28%), and its 0/−1 levels 0.13 eV too high (12%). On SiC those of a C adatom over a second-layer C, which may not be the measured centre, were 2.01 eV too high (62%). Against 46 measured levels of main-group defects in bulk crystals, placed in the middle of such stacks' channels, HSE06 gave a value for 43, and was 0.13 eV off on average (7% of the gap). That missed our marks, but beat predicting no change between like cases. Against 24 measured levels of transition metals placed likewise, HSE06 was 0.18 eV off on average (13% of the gap). That passed our check. Against 9 measured levels in insulators, which are less surely assigned, HSE06 gave a value for 7, and was 0.54 eV off on average (8% of the insulator's calculated gap), mostly too low. That missed our marks, but beat predicting no change between like cases. Against 36 measured valence offsets at insulators, HSE06 was 0.73 eV off on average (36% of their size), mostly too low. That missed our marks, but beat predicting no change between like cases. HSE06's isotropic hyperfine couplings were a median of 22% from 9 measured ones. That missed our marks, but beat predicting no change between like cases. On amorphous Al₂O₃ on bixbyite In₂O₃(001): The disorder of so small a cell leaves a built-in field of about 0.5 V/nm in the film, in HSE06, which shifts its levels with depth."], "members": [{"member": "H", "note": "At mid-gap HSE06 has the charge 0 when bare, and +1 with the passivant. Bare: In charge −1 the atoms ended in different forms in HSE06 and r²SCAN, so part of their difference is one of structure.", "HSE06": 4.95, "HISS": 5.11, "r²SCAN": 5.27}, {"member": "2 H", "note": "At mid-gap HSE06 has the charge 0 when bare, and −1 with the passivant. Bare: In charge −1 the atoms ended in different forms in HSE06 and r²SCAN, so part of their difference is one of structure. With the passivant: In charge +1 and −1 the atoms ended in different forms in HSE06 and r²SCAN, so part of their difference is one of structure.", "HSE06": 9.82, "HISS": 10.07, "r²SCAN": 10.27}, {"member": "3 H", "note": "Bare: In charge −1 the atoms ended in different forms in HSE06 and r²SCAN, so part of their difference is one of structure.", "HSE06": 14.85, "HISS": 15.25, "r²SCAN": 15.02}], "agreement": {"margin": 0.05, "all methods": {"on_each_member's_sign": {"agree": 3, "disagree": 0}, "on_each_pair's_order": {"agree": 3, "disagree": 0}}, "HISS against HSE06": {"on_each_member's_sign": {"agree": 3, "disagree": 0}, "on_each_pair's_order": {"agree": 3, "disagree": 0}, "mean_difference": 0.27, "mean_absolute_difference_as_percent_of_the_mean_size": 2.7, "mean_absolute_difference_in_changes_between_members_as_percent_of_their_mean_size": 2.4}, "r²SCAN against HSE06": {"on_each_member's_sign": {"agree": 3, "disagree": 0}, "on_each_pair's_order": {"agree": 3, "disagree": 0}, "mean_difference": 0.313, "mean_absolute_difference_as_percent_of_the_mean_size": 3.2, "mean_absolute_difference_in_changes_between_members_as_percent_of_their_mean_size": 2.8}}}, {"quantity": "the energy that passivation takes up, in eV, with atoms exchanged with their elements and the Fermi level at mid-gap in bixbyite In₂O₃", "methods_and_checks": ["Plane-wave PAW DFT, with waves that fade out about a cutoff of 510 eV and end at 561, the one k-point (¼, ¼, ¼) and 0.01 eV of Gaussian smearing. The meta-GGA r²SCAN and the screened hybrid HSE06 each relaxed all the atoms, at a fixed lattice. The learned potential PET-MAD proposed the forms. Each defect is in its lowest held charge, and a group such as OH is whole unless a note says otherwise. A layer's band edges are calculated apart, in the same functional on a k-mesh, and lined up by the potential at its inner atoms. They are the bulk material's, and lack a thin layer's confinement, though a monolayer's are those of the lone sheet. A crystal's have r²SCAN's shift from spin–orbit coupling, which nothing else has, and a glass's lie in the tails of its bands. Against 10 measured activation energies of H₂'s reaction with dangling bonds and of the H's loss, with zero-point terms, HSE06 was 0.35 eV off on average (16% of their size). That missed our marks, but beat predicting no change between like cases. The others' mean misses were: HISS 0.36 eV (17%), r²SCAN 0.39 eV (18%). At the Si and Ge of a channel, its barriers counted from H₂ in the gas were on average 0.33 eV too low (21%), and its energies to free an H atom 0.48 eV too high (18%). Some of the measured barriers count from H₂ dissolved in the oxide, which could move that first error by 0.1 eV (6%) either way. Those are all in Si, SiGe, SiC or SiO₂, and no other material's, passivant's or step's energy was checked. r²SCAN's anharmonic X–H stretches were on average 2.6% from 12 measured ones, some of them on free surfaces. That failed our check, as it did no better between like cases than predicting no change. Against 10 measured levels of dangling bonds at Si and SiC under SiO₂, HSE06 was 0.58 eV off on average (28% of the gap). That failed our check, as it did no better between like cases than predicting no change. On Si its +1/0 levels were on average 0.31 eV too low (28%), and its 0/−1 levels 0.13 eV too high (12%). On SiC those of a C adatom over a second-layer C, which may not be the measured centre, were 2.01 eV too high (62%). Against 46 measured levels of main-group defects in bulk crystals, placed in the middle of such stacks' channels, HSE06 gave a value for 43, and was 0.13 eV off on average (7% of the gap). That missed our marks, but beat predicting no change between like cases. Against 24 measured levels of transition metals placed likewise, HSE06 was 0.18 eV off on average (13% of the gap). That passed our check. Against 9 measured levels in insulators, which are less surely assigned, HSE06 gave a value for 7, and was 0.54 eV off on average (8% of the insulator's calculated gap), mostly too low. That missed our marks, but beat predicting no change between like cases. Against 36 measured valence offsets at insulators, HSE06 was 0.73 eV off on average (36% of their size), mostly too low. That missed our marks, but beat predicting no change between like cases. HSE06's isotropic hyperfine couplings were a median of 22% from 9 measured ones. That missed our marks, but beat predicting no change between like cases. On amorphous Al₂O₃ on bixbyite In₂O₃(001): The disorder of so small a cell leaves a built-in field of about 0.5 V/nm in the film, in HSE06, which shifts its levels with depth."], "members": [{"member": "H", "note": "At mid-gap HSE06 has the charge 0 when bare, and +1 with the passivant. Bare: In charge −1 the atoms ended in different forms in HSE06 and r²SCAN, so part of their difference is one of structure.", "HSE06": -2.68, "HISS": -2.84, "r²SCAN": -2.93}, {"member": "2 H", "note": "At mid-gap HSE06 has the charge 0 when bare, and −1 with the passivant. Bare: In charge −1 the atoms ended in different forms in HSE06 and r²SCAN, so part of their difference is one of structure. With the passivant: In charge +1 and −1 the atoms ended in different forms in HSE06 and r²SCAN, so part of their difference is one of structure.", "HSE06": -5.29, "HISS": -5.55, "r²SCAN": -5.6}, {"member": "3 H", "note": "Bare: In charge −1 the atoms ended in different forms in HSE06 and r²SCAN, so part of their difference is one of structure.", "HSE06": -8.06, "HISS": -8.47, "r²SCAN": -8.02}], "agreement": {"margin": 0.05, "all methods": {"on_each_member's_sign": {"agree": 3, "disagree": 0}, "on_each_pair's_order": {"agree": 3, "disagree": 0}}, "HISS against HSE06": {"on_each_member's_sign": {"agree": 3, "disagree": 0}, "on_each_pair's_order": {"agree": 3, "disagree": 0}, "mean_difference": -0.277, "mean_absolute_difference_as_percent_of_the_mean_size": 5.2, "mean_absolute_difference_in_changes_between_members_as_percent_of_their_mean_size": 4.6}, "r²SCAN against HSE06": {"on_each_member's_sign": {"agree": 3, "disagree": 0}, "on_each_pair's_order": {"agree": 3, "disagree": 0}, "mean_difference": -0.173, "mean_absolute_difference_as_percent_of_the_mean_size": 3.7, "mean_absolute_difference_in_changes_between_members_as_percent_of_their_mean_size": 6.5}}}, {"quantity": "the level +2/+1 with the passivant, in eV over the valence edge of bixbyite In₂O₃", "methods_and_checks": ["Plane-wave PAW DFT, with waves that fade out about a cutoff of 510 eV and end at 561, the one k-point (¼, ¼, ¼) and 0.01 eV of Gaussian smearing. The meta-GGA r²SCAN and the screened hybrid HSE06 each relaxed all the atoms, at a fixed lattice. The learned potential PET-MAD proposed the forms. Each defect is in its lowest held charge, and a group such as OH is whole unless a note says otherwise. A layer's band edges are calculated apart, in the same functional on a k-mesh, and lined up by the potential at its inner atoms. They are the bulk material's, and lack a thin layer's confinement, though a monolayer's are those of the lone sheet. A crystal's have r²SCAN's shift from spin–orbit coupling, which nothing else has, and a glass's lie in the tails of its bands. Against 10 measured activation energies of H₂'s reaction with dangling bonds and of the H's loss, with zero-point terms, HSE06 was 0.35 eV off on average (16% of their size). That missed our marks, but beat predicting no change between like cases. The others' mean misses were: HISS 0.36 eV (17%), r²SCAN 0.39 eV (18%). At the Si and Ge of a channel, its barriers counted from H₂ in the gas were on average 0.33 eV too low (21%), and its energies to free an H atom 0.48 eV too high (18%). Some of the measured barriers count from H₂ dissolved in the oxide, which could move that first error by 0.1 eV (6%) either way. Those are all in Si, SiGe, SiC or SiO₂, and no other material's, passivant's or step's energy was checked. r²SCAN's anharmonic X–H stretches were on average 2.6% from 12 measured ones, some of them on free surfaces. That failed our check, as it did no better between like cases than predicting no change. Against 10 measured levels of dangling bonds at Si and SiC under SiO₂, HSE06 was 0.58 eV off on average (28% of the gap). That failed our check, as it did no better between like cases than predicting no change. On Si its +1/0 levels were on average 0.31 eV too low (28%), and its 0/−1 levels 0.13 eV too high (12%). On SiC those of a C adatom over a second-layer C, which may not be the measured centre, were 2.01 eV too high (62%). Against 46 measured levels of main-group defects in bulk crystals, placed in the middle of such stacks' channels, HSE06 gave a value for 43, and was 0.13 eV off on average (7% of the gap). That missed our marks, but beat predicting no change between like cases. Against 24 measured levels of transition metals placed likewise, HSE06 was 0.18 eV off on average (13% of the gap). That passed our check. Against 9 measured levels in insulators, which are less surely assigned, HSE06 gave a value for 7, and was 0.54 eV off on average (8% of the insulator's calculated gap), mostly too low. That missed our marks, but beat predicting no change between like cases. Against 36 measured valence offsets at insulators, HSE06 was 0.73 eV off on average (36% of their size), mostly too low. That missed our marks, but beat predicting no change between like cases. HSE06's isotropic hyperfine couplings were a median of 22% from 9 measured ones. That missed our marks, but beat predicting no change between like cases. On amorphous Al₂O₃ on bixbyite In₂O₃(001): The disorder of so small a cell leaves a built-in field of about 0.5 V/nm in the film, in HSE06, which shifts its levels with depth."], "members": [{"member": "H", "note": "Bare: In charge −1 the atoms ended in different forms in HSE06 and r²SCAN, so part of their difference is one of structure.", "HSE06": 0.62, "HISS": 1.16, "TASK": 0.0}, {"member": "2 H", "note": "In HSE06 these two charges are never the lowest together. Bare: In charge −1 the atoms ended in different forms in HSE06 and r²SCAN, so part of their difference is one of structure. With the passivant: In charge +1 and −1 the atoms ended in different forms in HSE06 and r²SCAN, so part of their difference is one of structure.", "HSE06": 1.42, "HISS": 1.71, "TASK": 0.26, "r²SCAN": 0.66}], "agreement": {"margin": 0.05, "HISS against HSE06": {"on_each_member's_sign": {"agree": 2, "disagree": 0}, "on_each_pair's_order": {"agree": 1, "disagree": 0}, "mean_difference": 0.415, "mean_absolute_difference_as_percent_of_the_mean_size": 40.7, "mean_absolute_difference_in_changes_between_members_as_percent_of_their_mean_size": 31.2}, "TASK against HSE06": {"on_each_member's_sign": {"agree": 1, "disagree": 0, "too_close_to_tell": 1}, "on_each_pair's_order": {"agree": 1, "disagree": 0}, "mean_difference": -0.89, "mean_absolute_difference_as_percent_of_the_mean_size": 87.3, "mean_absolute_difference_in_changes_between_members_as_percent_of_their_mean_size": 67.5}}}, {"quantity": "the level +1/0 with the passivant, in eV over the valence edge of bixbyite In₂O₃", "methods_and_checks": ["Plane-wave PAW DFT, with waves that fade out about a cutoff of 510 eV and end at 561, the one k-point (¼, ¼, ¼) and 0.01 eV of Gaussian smearing. The meta-GGA r²SCAN and the screened hybrid HSE06 each relaxed all the atoms, at a fixed lattice. The learned potential PET-MAD proposed the forms. Each defect is in its lowest held charge, and a group such as OH is whole unless a note says otherwise. A layer's band edges are calculated apart, in the same functional on a k-mesh, and lined up by the potential at its inner atoms. They are the bulk material's, and lack a thin layer's confinement, though a monolayer's are those of the lone sheet. A crystal's have r²SCAN's shift from spin–orbit coupling, which nothing else has, and a glass's lie in the tails of its bands. Against 10 measured activation energies of H₂'s reaction with dangling bonds and of the H's loss, with zero-point terms, HSE06 was 0.35 eV off on average (16% of their size). That missed our marks, but beat predicting no change between like cases. The others' mean misses were: HISS 0.36 eV (17%), r²SCAN 0.39 eV (18%). At the Si and Ge of a channel, its barriers counted from H₂ in the gas were on average 0.33 eV too low (21%), and its energies to free an H atom 0.48 eV too high (18%). Some of the measured barriers count from H₂ dissolved in the oxide, which could move that first error by 0.1 eV (6%) either way. Those are all in Si, SiGe, SiC or SiO₂, and no other material's, passivant's or step's energy was checked. r²SCAN's anharmonic X–H stretches were on average 2.6% from 12 measured ones, some of them on free surfaces. That failed our check, as it did no better between like cases than predicting no change. Against 10 measured levels of dangling bonds at Si and SiC under SiO₂, HSE06 was 0.58 eV off on average (28% of the gap). That failed our check, as it did no better between like cases than predicting no change. On Si its +1/0 levels were on average 0.31 eV too low (28%), and its 0/−1 levels 0.13 eV too high (12%). On SiC those of a C adatom over a second-layer C, which may not be the measured centre, were 2.01 eV too high (62%). Against 46 measured levels of main-group defects in bulk crystals, placed in the middle of such stacks' channels, HSE06 gave a value for 43, and was 0.13 eV off on average (7% of the gap). That missed our marks, but beat predicting no change between like cases. Against 24 measured levels of transition metals placed likewise, HSE06 was 0.18 eV off on average (13% of the gap). That passed our check. Against 9 measured levels in insulators, which are less surely assigned, HSE06 gave a value for 7, and was 0.54 eV off on average (8% of the insulator's calculated gap), mostly too low. That missed our marks, but beat predicting no change between like cases. Against 36 measured valence offsets at insulators, HSE06 was 0.73 eV off on average (36% of their size), mostly too low. That missed our marks, but beat predicting no change between like cases. HSE06's isotropic hyperfine couplings were a median of 22% from 9 measured ones. That missed our marks, but beat predicting no change between like cases. On amorphous Al₂O₃ on bixbyite In₂O₃(001): The disorder of so small a cell leaves a built-in field of about 0.5 V/nm in the film, in HSE06, which shifts its levels with depth."], "members": [{"member": "H", "note": "In HSE06 these two charges are never the lowest together. Bare: In charge −1 the atoms ended in different forms in HSE06 and r²SCAN, so part of their difference is one of structure.", "HSE06": 1.8, "HISS": 2.33, "TASK": 0.9, "r²SCAN": 0.94}, {"member": "2 H", "note": "In HSE06 these two charges are never the lowest together. Bare: In charge −1 the atoms ended in different forms in HSE06 and r²SCAN, so part of their difference is one of structure. With the passivant: In charge +1 and −1 the atoms ended in different forms in HSE06 and r²SCAN, so part of their difference is one of structure.", "HSE06": 0.55, "HISS": 1.11, "TASK": -0.18}, {"member": "3 H", "note": "Bare: In charge −1 the atoms ended in different forms in HSE06 and r²SCAN, so part of their difference is one of structure.", "HSE06": 0.54, "HISS": 1.11, "TASK": -0.23}], "agreement": {"margin": 0.05, "HISS against HSE06": {"on_each_member's_sign": {"agree": 3, "disagree": 0}, "on_each_pair's_order": {"agree": 2, "disagree": 0, "too_close_to_tell": 1}, "mean_difference": 0.553, "mean_absolute_difference_as_percent_of_the_mean_size": 57.4, "mean_absolute_difference_in_changes_between_members_as_percent_of_their_mean_size": 3.2}, "TASK against HSE06": {"on_each_member's_sign": {"agree": 1, "disagree": 2}, "on_each_pair's_order": {"agree": 2, "disagree": 0, "too_close_to_tell": 1}, "mean_difference": -0.8, "mean_absolute_difference_as_percent_of_the_mean_size": 83.0, "mean_absolute_difference_in_changes_between_members_as_percent_of_their_mean_size": 13.5}}}, {"quantity": "the level 0/−1 with the passivant, in eV over the valence edge of bixbyite In₂O₃", "methods_and_checks": ["Plane-wave PAW DFT, with waves that fade out about a cutoff of 510 eV and end at 561, the one k-point (¼, ¼, ¼) and 0.01 eV of Gaussian smearing. The meta-GGA r²SCAN and the screened hybrid HSE06 each relaxed all the atoms, at a fixed lattice. The learned potential PET-MAD proposed the forms. Each defect is in its lowest held charge, and a group such as OH is whole unless a note says otherwise. A layer's band edges are calculated apart, in the same functional on a k-mesh, and lined up by the potential at its inner atoms. They are the bulk material's, and lack a thin layer's confinement, though a monolayer's are those of the lone sheet. A crystal's have r²SCAN's shift from spin–orbit coupling, which nothing else has, and a glass's lie in the tails of its bands. Against 10 measured activation energies of H₂'s reaction with dangling bonds and of the H's loss, with zero-point terms, HSE06 was 0.35 eV off on average (16% of their size). That missed our marks, but beat predicting no change between like cases. The others' mean misses were: HISS 0.36 eV (17%), r²SCAN 0.39 eV (18%). At the Si and Ge of a channel, its barriers counted from H₂ in the gas were on average 0.33 eV too low (21%), and its energies to free an H atom 0.48 eV too high (18%). Some of the measured barriers count from H₂ dissolved in the oxide, which could move that first error by 0.1 eV (6%) either way. Those are all in Si, SiGe, SiC or SiO₂, and no other material's, passivant's or step's energy was checked. r²SCAN's anharmonic X–H stretches were on average 2.6% from 12 measured ones, some of them on free surfaces. That failed our check, as it did no better between like cases than predicting no change. Against 10 measured levels of dangling bonds at Si and SiC under SiO₂, HSE06 was 0.58 eV off on average (28% of the gap). That failed our check, as it did no better between like cases than predicting no change. On Si its +1/0 levels were on average 0.31 eV too low (28%), and its 0/−1 levels 0.13 eV too high (12%). On SiC those of a C adatom over a second-layer C, which may not be the measured centre, were 2.01 eV too high (62%). Against 46 measured levels of main-group defects in bulk crystals, placed in the middle of such stacks' channels, HSE06 gave a value for 43, and was 0.13 eV off on average (7% of the gap). That missed our marks, but beat predicting no change between like cases. Against 24 measured levels of transition metals placed likewise, HSE06 was 0.18 eV off on average (13% of the gap). That passed our check. Against 9 measured levels in insulators, which are less surely assigned, HSE06 gave a value for 7, and was 0.54 eV off on average (8% of the insulator's calculated gap), mostly too low. That missed our marks, but beat predicting no change between like cases. Against 36 measured valence offsets at insulators, HSE06 was 0.73 eV off on average (36% of their size), mostly too low. That missed our marks, but beat predicting no change between like cases. HSE06's isotropic hyperfine couplings were a median of 22% from 9 measured ones. That missed our marks, but beat predicting no change between like cases. On amorphous Al₂O₃ on bixbyite In₂O₃(001): The disorder of so small a cell leaves a built-in field of about 0.5 V/nm in the film, in HSE06, which shifts its levels with depth."], "members": [{"member": "H", "note": "In HSE06 these two charges are never the lowest together. Bare: In charge −1 the atoms ended in different forms in HSE06 and r²SCAN, so part of their difference is one of structure.", "HSE06": 1.2, "HISS": 1.51, "TASK": 0.4, "r²SCAN": 0.33}, {"member": "2 H", "note": "Bare: In charge −1 the atoms ended in different forms in HSE06 and r²SCAN, so part of their difference is one of structure. With the passivant: In charge +1 and −1 the atoms ended in different forms in HSE06 and r²SCAN, so part of their difference is one of structure.", "HSE06": 1.0, "HISS": 1.58, "TASK": 0.25}], "agreement": {"margin": 0.05, "HISS against HSE06": {"on_each_member's_sign": {"agree": 2, "disagree": 0}, "on_each_pair's_order": {"agree": 0, "disagree": 1}, "mean_difference": 0.445, "mean_absolute_difference_as_percent_of_the_mean_size": 40.5, "mean_absolute_difference_in_changes_between_members_as_percent_of_their_mean_size": 135.0}, "TASK against HSE06": {"on_each_member's_sign": {"agree": 2, "disagree": 0}, "on_each_pair's_order": {"agree": 1, "disagree": 0}, "mean_difference": -0.775, "mean_absolute_difference_as_percent_of_the_mean_size": 70.5, "mean_absolute_difference_in_changes_between_members_as_percent_of_their_mean_size": 25.0}}}]}